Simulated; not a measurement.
{"formula": "Nb5Ge3", "space_group": "I4/mcm", "property": "relaxed structure and ground state", "method": {"name": "PBE", "program": "dft", "in_general": "The crystal is relaxed with density functional theory in a plane-wave PAW code, using PBE, a GGA functional, with spin. DFT starts from a learned potential's guess (PET-MAD or PET-OMat) where that lies near the starting structure, and from the starting structure too where the guess goes far. A few collinear magnetic orders are tried wherever a moment survives, and the relaxation keeps the starting symmetry unless such an order lowers it. All this is at 0 K, for perfectly ordered crystals, without zero-point energy, spin–orbit coupling, a Hubbard U or long-range dispersion forces."}, "values": {"volume_Å3_per_atom": 16.85, "density_g_per_cm3": 8.41, "formation_energy_eV_per_atom": -0.488, "band_gap_eV": 0.0, "magnetic_order": "none"}, "structure": {"cell": {"a": 10.219, "c": 5.163}, "sites": [["Nb", "4b", 0, 0.5, 0.25], ["Nb", "16k", 0.0757, 0.2225, 0], ["Ge", "4a", 0, 0, 0.25], ["Ge", "8h", 0.1656, 0.6656, 0]], "relaxed_in": "PBE", "starting_structure": "a calculated one from the Materials Project", "before_relaxation": {"space_group": "I4/mcm", "cell": {"a": 10.213, "c": 5.162}, "sites": [["Nb", "4b", 0, 0.5, 0.25], ["Nb", "16k", 0.0757, 0.2223, 0], ["Ge", "4a", 0, 0, 0.25], ["Ge", "8h", 0.1652, 0.6652, 0]]}}, "notes_on_the_results": {"notes": ["Relaxed Nb₅Ge₃: space group I4/mcm, 16 atoms in the primitive cell, 16.85 Å³ per atom, 8.41 g/cm³", "Neighbours: Nb1 has 10 Nb (2 at 2.58 and 8 at 3.21 Å) and 4 Ge at 2.72 Å. Nb2 has 6 Ge at 2.71 to 2.97 Å and 9 Nb at 2.92 to 3.40 Å. Ge1 has 2 Ge at 2.58 Å and 8 Nb at 2.73 Å. Ge2 has 10 Nb (2 at 2.71, 4 at 2.72 and 4 at 2.97 Å).", "Formation energy: −0.488 eV per atom, from bcc Nb (space group Im-3m) and Ge (space group Fd-3m).", "Magnetism: no moments. No lower state came from starting with parallel spins.", "Band gap (PBE): none, so it is a metal. The density of states at the Fermi level, averaged over about 0.1 eV, is 0.49 per eV per atom."]}, "run_times": {"this_calculation": ["PBE single point, 5 runs (16 atoms): from 7 s (45 k-points, spin-polarised) to 21 s (320 k-points) on 4 vCPUs (AMD EPYC), summing to 74 s.", "PBE relaxation (16 atoms, 160 k-points, 5 steps): 20 s on 16 vCPUs (Intel Xeon).", "PBE single point with band energies (16 atoms, 160 k-points, bands at 129 k-points): 9 s on 16 vCPUs (AMD EPYC).", "Together these used 13 vCPU-minutes."]}}